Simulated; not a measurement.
{"what": "the Ti 2p and N 1s XPS lines at a defect", "defect": "a vacancy of N", "place": "4.3 Å inside the electrode from interface 1", "stack": "amorphous Al₂O₃ between TiN(001) electrodes with 5.2 more O per nm²", "series": ["XPS lines: A vacancy of N, in a stack of amorphous Al₂O₃ between TiN(001) electrodes with 5.2 more O per nm², by its depth"], "model": "The clean cell has 312 atoms and an area of 116 Å², with sides of 10.8 and 10.8 Å. It repeats the electrode and the oxide with no vacuum, so it's a shorted capacitor with two interfaces, whose outer planes of metal are 18.9 Å apart. The electrode is 5 atomic planes of rock-salt TiN(001). It has r²SCAN's lattice. The oxide has 6 O atoms beyond its formula for each interface. So thin a glass lies partly in layers along the electrodes. The learned potential PET-MAD melted the oxide and cooled it over 19 ps to its bulk's density, with springs that kept the electrode whole and the layers from mixing. r²SCAN took the lowest of 3 such stacks, tried 14 local disturbances on it (none of the last round lowered it by over 0.06 eV), and relaxed its atoms and period. It is one model, and a real interface has many structures. A barrier comes from a straight line through the oxide's inner potentials, extended towards the metal, though in a glass they can bend. ", "method": "XPS binding energies by ΔSCF in VASP 6.6.1, with plane waves to 420 eV and PAW potentials, in the meta-GGA r²SCAN, the meta-GGA LAK and the GGA PBEsol, each self-consistent. A binding energy is the total energy with one core electron taken from one atom, less the ground state's, with the atoms held. The valence electrons relax about the hole. The hole is spherical and has no spin, and the other core electrons are frozen, so there are no multiplets, spin–orbit splittings, satellites or widths. The structures were relaxed beforehand in our DFT code's r²SCAN. The runs have the one k-point (¼, ¼, 0), 0.2 eV of Gaussian smearing and no spin. The electron goes to the Fermi level, so the cell stays neutral. The hole's periodic images are removed by this study's own model of a Gaussian charge between grounded plates, with the oxide's calculated optical permittivity. The metal's electrons screen the hole, partly on its own atom, whose gain is counted in the bands within about 1 eV of the Fermi level. Holes are made only in the metal and within about 5.5 Å of it, since in so small a cell a further one and its images can pull the oxide's conduction band down to the Fermi level. The defect has the lowest form that a search found near its site, from starts that were built by rule or proposed by learned potentials. It's named as it was built, and its bonds show what it became. Only a few of the added and near atoms have a hole. Most near ones were picked for a bond to an added atom or for the largest change of their potential in our DFT code, so they aren't typical. The Fermi level sets its charge. Its own images are removed by that model too, with the static permittivity and a charge that is fitted to the far atoms' levels. The PAW files are Al_GW, N, O and Ti_sv. Where mixing didn't settle, a run went on by direct minimisation, and any error from FEXCP is that first try's.", "known_errors": "Against measurements, this study's HSE06 values (r²SCAN's at metals) were off on average by 0.32 eV (28.4%) in 55 shifts of atoms at interfaces or defects (with the right sign in 50 of the 51 of 0.3 eV or more), 0.33 eV (12.1%) in 16 shifts between layers (with the right sign in 16 of the 16 of 0.3 eV or more) and 0.42 eV (42% of a typical shift of 1 eV) in 38 lines counted from another element's or from a metal's Fermi level. Our marks are 25% with nine right signs in ten for each of the first two groups, and 0.5 eV for the third. By those, the first misses. Without GeO₂'s values, whose miss led us to change Ge's PAW file, the first group was 0.29 eV (26.6%) off, and the first misses. 49 more measured values have no calculated one. A measured peak's assignment to a bonding is itself often inferred, and some were measured on another shell, as Ga's and Ge's 3d. As a test of the frozen core, HSE06's shifts between gas molecules were set against all-electron ΔSCF in PySCF: Ti 2p was, in one shift, 0.29 eV (7%) too large; N 1s was, on average over 5 shifts, 0.07 eV (2%) off. The oxide's binding energies include this model's interface dipole, and are probably too high: against 18 measurements, such stacks' barriers for electrons in our DFT code's HSE06 were 0.8 eV off on average (25%) with oxidised interfaces and 1.3 eV (42%) with stoichiometric ones, mostly too low. In r²SCAN, in two stacks on Ru, a 4 × 4 mesh of k-points lowered the metal's line by 0.12 to 0.13 eV, which can be most of a metal atom's shift, and six of the oxide's by up to 0.06 eV (6% of a shift of 1 eV). In four stacks, twice the area moved eight of the oxide's lines by −0.07 to +0.12 eV. It raised most those whose hole draws part of an electron into the oxide, as happens where the barrier is low. ", "conventions": "A shift is positive where the binding energy is higher, and counts from a layer's mean line in the clean stack: Ti 2p and N 1s from that of the electrode. A mean line is that of the layer's regular inner atoms, with their mean initial state and the mean screening of up to three of them. In the oxide they are those 3 to 5.5 Å from the metal, which screens them more than it would a thick film, and so unevenly that this zero is uncertain by a few tenths of an eV. A shift's initial-state part is that of the core's Kohn–Sham level in the ground state, and its final-state part is the rest, which comes from how the hole is screened. Each binding energy is calculated as a difference from the same line in a gas, and put on an absolute scale by the measured Ti 2p₃/₂ at 465.4 eV in TiCl₄ (as given in Kahk, Faraday Discuss., 236, 364, 2022) and N 1s at 405.56 eV in NH₃ (as given in Huang, J. Chem. Theory Comput., 20, 7990, 2024). A shift uses no measured value. Bader charges are our DFT code's, in r²SCAN, without the hole. Atoms keep their numbers in the clean stack. A depth counts from the plane that divides two layers, which an interface's own atoms can lie on either side of. Added atoms follow the last. A change is an atom's binding energy with the defect, less its own in the clean stack. Places in Å count from the defect's centre, with z across the layers.", "mean_lines_of_the_clean_stack": [{"line": "Ti 2p", "layer": "electrode", "inner_atoms": 13, "of_which_a_hole_counts_in_the_mean": 1, "shift_eV": "the zero", "Ti 2p₃/₂ binding energy from the Fermi level, eV": {"r²SCAN": 455.04, "LAK": 454.91, "PBEsol": 455.49}, "standard_deviation_of_their_initial_state_shifts_in_PBEsol_eV": 0.03}, {"line": "N 1s", "layer": "electrode", "inner_atoms": 13, "of_which_a_hole_counts_in_the_mean": 1, "shift_eV": "the zero", "N 1s binding energy from the Fermi level, eV": {"r²SCAN": 397.29, "LAK": 397.24, "PBEsol": 397.5}, "standard_deviation_of_their_initial_state_shifts_in_PBEsol_eV": 0.02}], "the_same_atoms_in_the_clean_stack": [{"atom": "Ti57", "place": "4.3 Å into the electrode from the electrode's outer plane at interface 2", "bonds_angstrom": {"N27": 2.111, "N55": 2.113, "N54": 2.116, "N63": 2.119, "N53": 2.122, "N79": 2.149}, "bader_charge": 1.82, "Ti 2p shift, eV": {"r²SCAN": 0.03, "LAK": 0.03, "PBEsol": 0.02}, "parts_of_PBEsol's_shift_eV": {"initial_state": 0.0, "final_state": 0.02}, "Ti 2p₃/₂ binding energy from the Fermi level, eV": {"r²SCAN": 455.07, "LAK": 454.94, "PBEsol": 455.51}}, {"atom": "N27", "place": "2.2 Å into the electrode from the electrode's outer plane at interface 2", "bonds_angstrom": {"Ti5": 2.107, "Ti57": 2.111, "Ti35": 2.134, "Ti45": 2.155, "Ti29": 2.169, "Ti34": 2.17}, "bader_charge": -1.81, "N 1s shift, eV": {"r²SCAN": -0.26, "LAK": -0.26, "PBEsol": -0.24}, "parts_of_PBEsol's_shift_eV": {"initial_state": -0.2, "final_state": -0.04}, "N 1s binding energy from the Fermi level, eV": {"r²SCAN": 397.03, "LAK": 396.97, "PBEsol": 397.26}}], "with_the_defect": [{"place": "4.3 Å into the electrode from the electrode's outer plane at interface 1", "atoms_with_a_hole": [{"atom": "Ti57", "which": "2.2 Å from the defect's centre", "place": "4.3 Å into the electrode from the electrode's outer plane at interface 2", "bonds_angstrom": {"N55": 2.047, "N27": 2.102, "N53": 2.111, "N54": 2.131, "N79": 2.159}, "bader_charge": 1.54, "Ti 2p shift, eV": {"r²SCAN": -0.28, "LAK": -0.27, "PBEsol": -0.29}, "parts_of_PBEsol's_shift_eV": {"initial_state": -0.33, "final_state": 0.04}, "Ti 2p₃/₂ binding energy from the Fermi level, eV": {"r²SCAN": 454.76, "LAK": 454.64, "PBEsol": 455.2}, "change_eV": {"r²SCAN": -0.31, "LAK": -0.3, "PBEsol": -0.31}, "parts_of_PBEsol's_change_eV": {"initial_state": -0.33, "final_state": 0.02}}, {"atom": "N27", "which": "3.0 Å from the defect's centre", "place": "2.2 Å into the electrode from the electrode's outer plane at interface 2", "bonds_angstrom": {"Ti5": 2.101, "Ti57": 2.102, "Ti35": 2.118, "Ti45": 2.141, "Ti29": 2.146, "Ti34": 2.153}, "bader_charge": -1.85, "N 1s shift, eV": {"r²SCAN": -0.16, "LAK": -0.17, "PBEsol": -0.15}, "parts_of_PBEsol's_shift_eV": {"initial_state": -0.13, "final_state": -0.02}, "N 1s binding energy from the Fermi level, eV": {"r²SCAN": 397.13, "LAK": 397.07, "PBEsol": 397.35}, "change_eV": {"r²SCAN": 0.1, "LAK": 0.09, "PBEsol": 0.09}, "parts_of_PBEsol's_change_eV": {"initial_state": 0.07, "final_state": 0.02}}], "near_atoms_angstrom": {"Ti45": [0.03, 0.01, -2.15], "Ti74": [0.42, -2.15, -0.03], "Ti57": [-2.15, -0.42, -0.06], "Ti78": [-0.42, 2.15, -0.01], "Ti67": [2.16, 0.41, 0.02], "Ti97": [-0.04, 0.0, 2.2], "N79": [-2.08, -0.41, 2.1], "N75": [1.66, 2.49, -0.01], "N103": [-0.42, 2.06, 2.12], "N53": [-2.49, 1.66, 0.0], "N54": [-1.66, -2.49, -0.03], "N33": [2.07, 0.41, -2.13], "N92": [0.4, -2.07, 2.14], "N62": [2.5, -1.67, 0.0], "N85": [2.07, 0.41, 2.15], "N51": [-0.41, 2.09, -2.13], "N27": [-2.06, -0.41, -2.16]}, "PBEsol's initial-state changes of the near atoms' lines, with no hole, eV": {"Ti45 2p": -0.2, "Ti74 2p": -0.34, "Ti57 2p": -0.33, "Ti78 2p": -0.34, "Ti67 2p": -0.32, "Ti97 2p": -0.16, "N79 1s": 0.05, "N75 1s": 0.07, "N103 1s": 0.08, "N53 1s": 0.07, "N54 1s": 0.04, "N33 1s": 0.04, "N92 1s": 0.1, "N62 1s": 0.08, "N85 1s": 0.07, "N51 1s": 0.07, "N27 1s": 0.07}}], "agreement_of_the_functionals_on_the_changes": {"margin": 0.1, "all methods": {"on_each_atom's_sign": {"agree": 1, "disagree": 0, "too_close_to_tell": 1}, "on_each_pair's_order": {"agree": 1, "disagree": 0}}, "LAK against r²SCAN": {"on_each_atom's_sign": {"agree": 1, "disagree": 0, "too_close_to_tell": 1}, "on_each_pair's_order": {"agree": 1, "disagree": 0}, "mean_difference": 0.0, "mean_absolute_difference_as_percent_of_the_mean_size": 4.9, "mean_absolute_difference_in_changes_between_atoms_as_percent_of_their_mean_size": 4.9}, "PBEsol against r²SCAN": {"on_each_atom's_sign": {"agree": 1, "disagree": 0, "too_close_to_tell": 1}, "on_each_pair's_order": {"agree": 1, "disagree": 0}, "mean_difference": -0.005, "mean_absolute_difference_as_percent_of_the_mean_size": 2.4, "mean_absolute_difference_in_changes_between_atoms_as_percent_of_their_mean_size": 2.4}}, "median minutes for one hole on 32 CPUs, with each functional starting from the last one's orbitals": {"PBEsol": 8.6, "r²SCAN": 8.0, "LAK": 5.4}, "run_times": ["single points of the ground state in VASP, in PBEsol, then r²SCAN, then LAK, 2 runs (311 to 312 atoms): 1,119 to 1,322 s each on 32 vCPUs (AMD EPYC).", "single points with a core hole in VASP, in PBEsol, then r²SCAN, then LAK, 6 runs (311 to 312 atoms): 1,135 to 1,587 s each on 32 vCPUs (AMD EPYC, Intel Xeon)."]}